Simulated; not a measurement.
{"property": "binding of a point defect to a dislocation", "host": "Si", "host_structure": "diamond-cubic", "dislocation": "90° Shockley partial", "burgers_vector": "1/6⟨112⟩, 2.22 Å long", "line": "⟨110⟩", "glide_plane": "{111}", "form": "glide set, with the double-period reconstruction", "defect": "interstitial Pt", "series": ["Interstitials at the 90° Shockley partial (double period) in Si, by defect", "Interstitial Pt at the dislocations of Si, by dislocation", "Interstitial Pt at the 90° Shockley partial (double period) in diamond-cubic elements, by host"], "definition": "The defect's energy in the perfect crystal less that at its best place found at the core, each over the same cell without it, so that a positive value means attraction. The defect is defined by the atoms added and removed, and may take any shape. The main value has the Fermi level at the middle of each method's own gap, and on each side the charge that HSE06 makes stable there, among those found. The cores' own bands keep their filling.", "cell": "A periodic cell of 576 atoms, 15.4 Å long along the line, has two straight dislocations of opposite sign, joined by a ribbon of intrinsic stacking fault. Each lies 19 Å from the nearest other, and the cell was strained to cancel its mean stress, except along the line. One dislocation takes the defect.", "method": "Plane-wave PAW DFT in our DFT code, at 0 K, with no vibrations or spin–orbit coupling. Every run has a cutoff of 330 eV (the middle of its fade, and below the program's default for many elements) and Gaussian smearing of 0.01 eV. r²SCAN relaxed the structures, at its own lattice. The values in HSE06 and a dielectric-dependent r²SCAN hybrid (8.5% exact exchange, which is 1/ε∞ in r²SCAN) are single points on those. Each supercell's energy follows our DFT code's search for lower electronic states, magnetic ones included. The reference is a perfect supercell of 576 atoms with the same length along the line. Forces are under 0.02 eV/Å, at the k-point (¼, ¼, ¼). Charged cells have Kumagai and Oba's correction, with r²SCAN's static permittivity (a mean of 11.7), and the two cells are aligned by the potential at the atoms farthest from the cores. A charge counts only where our own test finds its carriers bound to the defect, and not spread through the cell or along a core. A carrier that only a hybrid's own relaxation would trap is missed.", "search": "At the core the learned potential PET-MAD made 96 relaxations, from unlike hollows and other places and from random leaps. At each charge of the main search another learned potential relaxed 76 starts. In 40 more in all, the interstitial had changed places with a near atom. DFT relaxed 8 structures: the lowest of those, and at other charges its own lowest. The perfect crystal was searched likewise, with 3 in DFT.", "known_errors": "This kind of calculation missed its small check against measurements. In Si, r²SCAN binds neutral O 44% and neutral B 90% more strongly than measured, and neutral Au 53% more weakly, though measurements average over sites. A weaker check of sites, mostly against images of nitride alloys, passed with 9 of 10: in eight cases in GaN, AlN and diamond (four from one experiment) r²SCAN puts the solute on the observed side of the core, as its size alone would, and in GaN it picks the dislocation that gathers more Al, but not the one that gathers more Mg. Binding energies in other hosts, and the charge levels, are unchecked. In 15 repeats, a cell with 1.8 times the atoms changed r²SCAN's binding by 0.025 eV (3%) on average, and by up to 0.08 eV (20%) for a charged dopant in GaAs. In 5, a longer line changed it by 0.016 eV (1%) on average. In 29 random cases, two searches from different seeds, one twice as wide and neither with exchanges of atoms, gave main values within 0.05 eV in 25. For a vacancy and an interstitial in SiC they differed by 0.6 and 0.7 eV (19 and 66%). In 6 cases the energy at some charge differed by over 0.1 eV, so the other charges and the levels are less sure. On 67 bindings in 14 semiconductors, r²SCAN in VASP differed by 0.024 eV (2%) on average, and at most by 0.18 eV (43%), for Cu in InP. That leaves out five in which VASP ended in another spin state, and those in which it gave no value. In 58 tests of r²SCAN, PBEsol and RPBE on small cells, these settings gave forces within 0.5% of those at 600 eV with the default cores.", "charge": {"at_the_core": 0, "in_the_perfect_crystal": 0}, "binding_energy_eV": {"r²SCAN": 1.23, "HSE06": 1.22, "dielectric-dependent r²SCAN hybrid": 1.24}, "agreement": "All find attraction. They span 0.02 eV, or 2% of their mean size.", "by_charge": {"0": {"r²SCAN at the core": "6 Si at 2.34–2.76 Å, 0.0 μB", "r²SCAN in the perfect crystal": "6 Si at 2.40 Å, 0.0 μB", "binding_eV": {"r²SCAN": 1.23, "HSE06": 1.22}}, "−2": {"r²SCAN at the core": "leaves electrons in a band", "r²SCAN in the perfect crystal": "not calculated"}}, "charge_levels": {"about": "Transitions between the charges that count, in eV above the perfect crystal's valence edge, so with no shallow, hydrogen-like ones. HSE06 has only the charges that r²SCAN makes stable in or near its gap, at the core or in the crystal. The core's are given only within the window in which the clean core stays neutral, as judged by the clean array's bands and by opening a bond to trap two carriers.", "r²SCAN": {"crystal's_gap": 0.77, "in_the_perfect_crystal": "none found", "window": [0.07, 0.59], "at_the_core": "none found", "binding_eV_with_the_Fermi_level_at_the_window's_ends": [1.23, 1.23]}, "HSE06": {"crystal's_gap": 1.15, "in_the_perfect_crystal": "none found", "window": [0.09, 0.97], "at_the_core": "none found", "binding_eV_with_the_Fermi_level_at_the_window's_ends": [1.22, 1.22]}}, "by_place": {"about": "r²SCAN's binding at each unlike place that it relaxed, with the charge 0 there and in the perfect crystal.", "columns": ["x from the core's middle (Å)", "y", "the clean site's volume (% over the crystal's)", "nearest atoms", "binding (eV)"], "rows": [[-0.1, 1.5, 3.7, "6 Si at 2.34–2.76 Å", 1.23], [1.5, 0.1, 1.7, "6 Si at 2.38–2.83 Å", 1.15], [1.9, 1.6, 4.4, "5 Si at 2.31–2.53 Å", 1.06], [3.2, 1.5, 3.2, "6 Si at 2.31–2.52 Å", 1.01], [-0.9, -0.7, 1.6, "5 Si at 2.33–2.49 Å", 0.89], [1.1, 2.8, 4.8, "6 Si at 2.32–2.79 Å", 0.79]]}, "structures_in_r²SCAN": {"about": "Of the main states. Atoms are given in Å from the guest, with z along the line, and at the core y normal to {111}. The crystal's nearest neighbours are 2.36 Å apart. An interstitial's clean site is the six nearest atoms of the clean cell. A Löwdin charge depends on its basis, and suits only a comparison of the two places.", "clean_core": {"period_ang": 7.7, "in_7.70_ang_of_line": {"rings_of_3_4_5_or_7_atoms": {"5": 4, "7": 8}, "atoms_without_their_four_usual_neighbours": {}}, "shortest_and_longest_bonds_ang": {"Si–Si": [2.31, 2.46]}, "least_and_greatest_bond_angle_deg": [94, 134]}, "at_the_core": {"ang_from_the_core's_middle": 1.5, "side": "away from the extra half-plane (stretched)", "clean_site's_Voronoi_volume_percent_over_the_crystal's": 3.7, "electron's_potential_energy_at_the_clean_site_over_the_far_atoms'_eV": -0.19, "nearest_atoms": "6 Si at 2.34–2.76 Å", "host_atoms_that_moved_over_0.3_bonds": 0, "Lowdin_charge_e": 0.32, "moment_added_to_the_cell_muB": 0.0, "atoms": ["Pt 0.00 0.00 0.00", "Si 0.96 -0.96 -1.90", "Si 0.79 -2.05 0.88", "Si -1.16 2.09 0.10", "Si 0.33 1.35 -1.98", "Si 0.06 1.28 2.12", "Si -0.57 -1.09 2.48", "Si -3.43 1.33 0.01", "Si 2.38 2.03 1.99", "Si -3.58 -1.05 -0.11", "Si -2.76 -1.82 1.94", "Si 2.53 2.16 -1.91", "Si 3.62 1.33 0.05", "Si -0.51 -2.04 -3.27", "Si -2.67 -1.99 -2.15", "Si 3.00 -2.00 1.75", "Si 3.10 -1.85 -1.96", "Si 0.22 -4.22 0.19", "Si 4.12 -1.01 -0.04"]}, "in_the_perfect_crystal": {"nearest_atoms": "6 Si at 2.40 Å", "host_atoms_that_moved_over_0.3_bonds": 0, "Lowdin_charge_e": 0.32, "moment_added_to_the_cell_muB": 0.0, "relaxation_volume_from_the_cell's_pressure_ang3": 14.0, "atoms": ["Pt 0.00 0.00 0.00", "Si 1.77 1.26 -1.03", "Si -0.59 -2.09 -1.03", "Si 0.59 2.09 1.03", "Si -1.77 -1.26 1.03", "Si -1.78 1.26 1.02", "Si 1.78 -1.26 -1.02", "Si -1.65 1.17 -2.85", "Si 1.65 -1.17 2.85", "Si 0.57 1.99 -2.91", "Si -1.68 -1.21 -2.91", "Si 1.68 1.20 2.91", "Si -0.57 -1.99 2.91", "Si -2.81 1.99 -0.96", "Si 2.81 -1.99 0.96"]}}, "run_times": ["r²SCAN relaxation of the host alone in the dipole's cell, with a search for lower electronic states, in our DFT code (576 atoms): 339 s on 32 vCPUs (AMD EPYC).", "a search of a defect's sites and shapes, with the learned potential PET-MAD, 2 runs (576 atoms): 445 to 460 s each on 16 vCPUs (AMD EPYC).", "r²SCAN relaxation of the defect in the dipole's cell, with a search for lower electronic states, in our DFT code, 8 runs (577 atoms): 35 to 47 s each on one H100.", "relaxations with a learned potential, and not DFT, 8 runs (577 atoms): 2 to 18 s each on one shared H100.", "HSE06 single point of the defect in the dipole's cell, with a search for lower electronic states, in our DFT code (577 atoms): 53 s on one H100.", "HSE06 single point of the host alone in the dipole's cell, with a search for lower electronic states, in our DFT code (576 atoms): 44 s on one H200.", "r²SCAN relaxation of carriers that the clean core traps, in the dipole's cell, with a search for lower electronic states, in our DFT code, 2 runs (576 atoms): 328 to 339 s each on 32 vCPUs (AMD EPYC).", "dielectric-dependent r²SCAN hybrid single point of the defect in the dipole's cell, with a search for lower electronic states, in our DFT code (577 atoms): 68 s on one H100.", "dielectric-dependent r²SCAN hybrid single point of the host alone in the dipole's cell, with a search for lower electronic states, in our DFT code (576 atoms): 54 s on one H200.", "r²SCAN relaxation of the host alone in the perfect supercell, with a search for lower electronic states, in our DFT code (576 atoms): 321 s on 32 vCPUs (AMD EPYC).", "r²SCAN relaxation of the defect in the perfect supercell, with a search for lower electronic states, in our DFT code, 3 runs (577 atoms): 34 to 40 s each on one H100.", "HSE06 single point of the defect in the perfect supercell, with a search for lower electronic states, in our DFT code (577 atoms): 55 s on one H100.", "HSE06 single point of the host alone in the perfect supercell, with a search for lower electronic states, in our DFT code (576 atoms): 47 s on one H100.", "dielectric-dependent r²SCAN hybrid single point of the defect in the perfect supercell, with a search for lower electronic states, in our DFT code (577 atoms): 65 s on one H100.", "dielectric-dependent r²SCAN hybrid single point of the host alone in the perfect supercell, with a search for lower electronic states, in our DFT code (576 atoms): 56 s on one H200."]}